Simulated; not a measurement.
{"formula": "Tl5AgI6", "space_group": "C2/m", "property": "orbital make-up of the electronic states", "method": {"name": "r²SCAN+rVV10, with Löwdin's projections of the states", "program": "our DFT code", "known_error": "In our tests on 61 crystals, our DFT code and VASP agreed within 0.05 eV on a centre and 1 point on a share nine times in ten, but another choice of orbitals often changes a share by 10 to 60% of itself, and typically moves a centre by 0.1 eV, or by 0.3 for an early metal's d and 0.7 for a metal's p."}, "notes": ["Our DFT code projects the states on free atoms' orbitals, made orthogonal by Löwdin's method, and our own script averages over energy, so counts and shares are approximate.", "A shell's centre is the mean energy of the middle 80% of its filled states, over all its element's atoms, and its marks are the means around their 10% and 90% points. Its count includes its share of the bonds, so a formally empty shell has one too.", "Energies are from the valence-band top, and states are counted down to −12 eV, or −17 for Tl 6s, Tl 6p and I 5p. A shell may have gaps between its marks, so its centre is a mean and needn't be a level. Weight in a distant band can pull a mark far out, and the centre too.", "The shares of the highest filled and the lowest empty state are means over any states that are degenerate with them. Those within 0.3 eV can differ, since a flatter band nearby can outweigh that state.", "The rest of the states lies in shells that aren't named, such as most elements' outer s, or in no orbital, as between the atoms. Most metals' empty p shells aren't projected on, so their neighbours' counts and shares take in part of that weight.", "These states are calculated without spin–orbit coupling, which would split I 5p and Tl 6p.", "The remaining notes are on the crystal's structure and ground state.", "r²SCAN+rVV10 puts Cu's and Ag's filled d levels too high, so such a compound's gap is typically 1 to 2 eV too narrow, and can close.", "With spin–orbit coupling a gap in r²SCAN+rVV10 is usually too narrow, so it needn't be nearer the real one than the gap without."], "values": {"filled_shells": {"Tl 6s": {"electrons_per_atom": 2.0, "centre_eV": -4.22, "lower_mark_eV": -5.3, "upper_mark_eV": -0.6}, "Tl 6p": {"electrons_per_atom": 1.0, "centre_eV": null, "lower_mark_eV": null, "upper_mark_eV": -1.0}, "Ag 4d": {"electrons_per_atom": 9.9, "centre_eV": -2.69, "lower_mark_eV": -3.3, "upper_mark_eV": -1.2}, "I 5p": {"electrons_per_atom": 5.3, "centre_eV": -1.78, "lower_mark_eV": -3.8, "upper_mark_eV": -0.5}}, "shares_within_0.3_eV_of_the_valence_band_top_percent": {"I 5p": 66, "Tl 6s": 20, "Ag 4d": 9, "Tl 6p": 3, "the rest": 1}, "shares_within_0.3_eV_of_the_conduction_band_bottom_percent": {"Tl 6p": 77, "I 5p": 6, "Tl 6s": 1, "the rest": 16}, "shares_of_the_highest_filled_state_percent": {"I 5p": 66, "Tl 6s": 23, "Ag 4d": 8, "Tl 6p": 1, "the rest": 1}, "shares_of_the_lowest_empty_state_percent": {"Tl 6p": 81, "I 5p": 3, "Tl 6s": 1, "the rest": 15}}, "structure": {"cell": {"a": 8.437, "b": 14.087, "c": 8.321, "beta": 108.89}, "sites": [["Tl", "2a", 0, 0, 0], ["Tl", "4g", 0, 0.318, 0], ["Tl", "4h", 0, 0.1588, 0.5], ["Ag", "2d", 0, 0.5, 0.5], ["I", "4i", 0.2791, 0, 0.7595], ["I", "8j", 0.2206, 0.3488, 0.7222]], "relaxed_in": "r²SCAN+rVV10", "starting_structure": "a calculated one from the Alexandria database"}, "ground_state": {"method": "r²SCAN+rVV10", "program": "our DFT code", "energy_above_hull_meV_per_atom": 43, "magnetic_order": "none"}, "notes_on_the_results": {"notes": ["Part of Tl 6p lies far down, among the s bands, which pull its lower mark down to −12.1 eV, and can pull its centre too, which comes out at −3.58 eV, so neither is given as a value."]}, "run_times": {"this_property": ["Our DFT code, r²SCAN+rVV10 single point with density of states (12 atoms, 4×4×4 k-mesh, 448-point k-mesh for the density of states): 75 s on 16 vCPUs (Intel Xeon)."]}}